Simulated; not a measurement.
{"formula": "BiCO3", "space_group": "R-3m", "property": "orbital make-up of the electronic states", "method": {"name": "r²SCAN+rVV10, with Löwdin's projections of the states", "program": "our DFT code", "known_error": "In our tests on 61 crystals, our DFT code and VASP agreed within 0.05 eV on a centre and 1 point on a share nine times in ten, but another choice of orbitals often changes a share by 10 to 60% of itself, and typically moves a centre by 0.1 eV, or by 0.3 for an early metal's d and 0.7 for a metal's p."}, "notes": ["Our DFT code projects the states on free atoms' orbitals, made orthogonal by Löwdin's method, and our own script averages over energy, so counts and shares are approximate.", "A shell's centre is the mean energy of the middle 80% of its filled states, over all its element's atoms, and its marks are the means around their 10% and 90% points. Its count includes its share of the bonds, so a formally empty shell has one too.", "What a shell has below the lowest energy that is counted, as in the 2s bands of N, O and F, is left out, so its count can be short.", "Energies are from the valence-band top, and states are counted down to −12 eV, or −17 for Bi 6s. A shell may have gaps between its marks, so its centre is a mean and needn't be a level. Weight in a distant band can pull a mark far out, and the centre too.", "The shares of the highest filled and the lowest empty state are means over any states that are degenerate with them. Those within 0.3 eV can differ, since a flatter band nearby can outweigh that state.", "The rest of the states lies in shells that aren't named, such as most elements' outer s, or in no orbital, as between the atoms.", "These states are calculated without spin–orbit coupling, which would split Bi 6p.", "The remaining notes are on the crystal's structure and ground state.", "Without spin–orbit coupling, a wide gap in r²SCAN+rVV10 of an oxide of Bi is typically within about 10% of the measured edge of absorption.", "With spin–orbit coupling a gap in r²SCAN+rVV10 is usually too narrow, so it needn't be nearer the real one than the gap without."], "values": {"filled_shells": {"Bi 6s": {"electrons_per_atom": 1.9, "centre_eV": -9.61, "lower_mark_eV": -11.2, "upper_mark_eV": -3.5}, "Bi 6p": {"electrons_per_atom": 1.8, "centre_eV": -2.81, "lower_mark_eV": -8.2, "upper_mark_eV": -0.3}, "C 2p": {"electrons_per_atom": 1.4, "centre_eV": -7.1, "lower_mark_eV": -7.8, "upper_mark_eV": -6.1}, "O 2p": {"electrons_per_atom": 4.7, "centre_eV": -4.45, "lower_mark_eV": -8.3, "upper_mark_eV": -2.1}}, "shares_within_0.3_eV_of_the_valence_band_top_percent": {"Bi 6p": 74, "O 2p": 18, "Bi 6s": 5, "C 2p": 1, "the rest": 2}, "shares_within_0.3_eV_of_the_conduction_band_bottom_percent": {"Bi 6p": 76, "O 2p": 8, "Bi 6s": 2, "C 2p": 1, "the rest": 14}, "shares_of_the_highest_filled_state_percent": {"Bi 6p": 87, "Bi 6s": 6, "O 2p": 2, "C 2p": 2, "the rest": 3}, "shares_of_the_lowest_empty_state_percent": {"Bi 6p": 76, "O 2p": 6, "Bi 6s": 1, "C 2p": 1, "the rest": 16}}, "structure": {"cell": {"a": 5.049, "c": 18.066}, "sites": [["Bi", "6c", 0, 0, 0.0857], ["C", "6c", 0, 0, 0.4153], ["O", "18h", 0.1467, 0.8533, 0.4157]], "relaxed_in": "r²SCAN+rVV10", "starting_structure": "a calculated one from the Alexandria database"}, "ground_state": {"method": "r²SCAN+rVV10", "program": "our DFT code", "energy_above_hull_meV_per_atom": 63, "magnetic_order": "none"}, "notes_on_the_results": {"notes": ["The remaining notes are on the crystal's structure and ground state.", "The crystal's relaxation began in space group C2/m with 10 atoms in the primitive cell, and ended within 0.03 Å of the higher symmetry of space group R-3m."]}, "run_times": {"this_property": ["Our DFT code, r²SCAN+rVV10 single point with density of states (10 atoms, 7×7×7 k-mesh, 14×14×14 k-mesh for the density of states): 26 s on 16 vCPUs (AMD EPYC)."]}}